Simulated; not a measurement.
{"formula": "Ag3SbSe2S2", "space_group": "C2", "property": "point defect", "of": {"defect": "W on Sb's site"}, "method": {"name": "DD-RSH-CAM supercell at one k-point, with the atoms held where r²SCAN+rVV10 left them after a search in PBEsol, and corrected for its size", "program": "VASP 6.6.1, with our DFT code for the band gap and the permittivities, and pydefect 0.10.1 for the correction", "known_error": "Seventeen donors' levels were 0.19 eV from measured ones on average, but the six deeper than 0.1 eV were 0.4 off and the worst 1.7."}, "notes": ["Charges from +2 to −1 were calculated, in a supercell of 48 atoms whose images lie 10.7 Å apart. There, at one mean-value k-point, away from Γ, VASP relaxed 15 defect structures with PBEsol, and then, with r²SCAN+rVV10, the best at each charge that the defect held. A relaxation stops, often at its first step in the second functional, once it is predicted to gain under 4 meV more in the first or 8 meV in the second, and that gain is counted. One that runs out of steps may have up to 50 meV left. The size correction (after Kumagai and Oba) uses a static permittivity of 10.7 to 14.6 by axis.", "Only the nearest neighbours are listed, so longer bonds may be left out.", "A shallow level's depth isn't the hybrid's own, since the model takes its mass and permittivity from the study in r²SCAN.", "Spin–orbit coupling is left out, though it is strong in the 5d shell of W, so any level or spin that involves that shell is less sure.", "The remaining notes are on the crystal's structure and ground state.", "r²SCAN+rVV10 puts Cu's and Ag's filled d levels too high, so such a compound's gap is typically 0.6 to 1.1 eV too narrow, and can close."], "caution": "Some of these results are doubtful; see the notes after them.", "structure": {"cell": {"a": 12.639, "b": 5.698, "c": 6.149, "beta": 118.61}, "sites": [["Ag", "2a", 0, 0, 0], ["Ag", "4c", 0.2191, 0.3434, 0.2694], ["Sb", "2b", 0, 0.4438, 0.5], ["Se", "4c", 0.1435, 0.169, 0.8354], ["S", "4c", 0.1099, 0.6717, 0.3511]], "relaxed_in": "r²SCAN+rVV10", "starting_structure": "a calculated one from the Open Quantum Materials Database"}, "values": {"host_band_gap_eV": 1.26, "stable_charges": [1, 0], "further_charges_may_be_stable": true, "transition_levels": [{"charges": "+1/0", "above_valence_band_eV": 1.24, "below_conduction_band_eV": 0.02, "kind": "shallow donor"}]}, "ground_state": {"method": "r²SCAN+rVV10", "program": "our DFT code", "energy_above_hull_meV_per_atom": 42, "magnetic_order": "none"}, "notes_on_the_results": {"notes": ["VASP then ran DD-RSH-CAM on three of the defect's structures and on the perfect cell, with the atoms held. Those are the states that were stable in r²SCAN or might become so, with any other spin that lay lowest in PBEsol but that neither of the two could hold, and the hybrid hasn't tested any other charge. The valence-band top is the perfect cell's highest level, moved by r²SCAN's step from its k-point to the true top, and the gap of 1.3 eV is DD-RSH-CAM's by our DFT code. These values leave out spin–orbit coupling, which hardly changes the ground state's gap. DD-RSH-CAM's share of exact exchange falls from 100% at short range to 10% at long range, which is the inverse of the crystal's electronic permittivity, and is half way between at 0.4 Å.", "As the Fermi level rises through the gap, the defect's charge goes from +1 to 0. (+1/0) is shallow: no deeper state of its electron was found, and a hydrogen-like model with a calculated band mass of 0.2 free-electron masses binds it by roughly 0.017 eV. No negative state was found to be stable in the gap (though the crossing (+1/−1) lies only 0.37 eV inside the conduction band).", "Counting from the valence-band top, the study from r²SCAN+rVV10's energies, in HSE06's gap of 1.1 eV, has (+1/0) shallow, about 0.017 eV from the conduction-band bottom by a hydrogen-like model.", "At a charge of +1, it has 2 S at 2.21 Å and 2 Se at 2.35 Å, where Sb had 2 S at 2.38 Å and 2 Se at 2.53 Å.", "Where W has a partly filled d or f shell, its levels are less sure, since its structures and spins come from semilocal functionals, and a hybrid too can misplace such a shell. At a charge of −1 the extra electrons spread widely from each of the search's usual starting structures that settled in PBEsol, whose conduction band lies too low. So four distorted starting structures were relaxed again at a k-point where that band lies 0.09 eV higher. The lowest structure that kept those electrons localised gave no such state back at the usual k-point, with its atoms held. A DX centre isn't ruled out.", "The remaining notes are on the crystal's structure and ground state.", "The crystal's relaxation moved far from the starting structure."]}, "run_times": {"this_property": ["Our DFT code, r²SCAN DFPT permittivity and Born charges with their ground state (8 atoms, 200 k-points, further k-points of its own for the field's response): 76 s on 16 vCPUs (AMD EPYC).", "Our DFT code, RPA@r²SCAN dielectric matrix at one q-point with its ground state (8 atoms, 4 k-points, 811 empty bands, 150 eV screening cutoff): 19 s on 16 vCPUs (AMD EPYC).", "Our DFT code, DD-RSH-CAM single point (8 atoms, 75 k-points): 95 s on 16 vCPUs (AMD EPYC).", "Our DFT code, DD-RSH-CAM's screened stand-in single point with band energies (8 atoms, 75 k-points, bands at 2 k-points): 2.2 min on 16 vCPUs (AMD EPYC).", "Our DFT code, r²SCAN single point, 2 runs (8 atoms): 22 s (200 k-points) and 46 s (48 k-points) on 4 vCPUs.", "Our DFT code, r²SCAN single point with band energies (8 atoms, 120 k-points, bands at 172 k-points): 19 s on 16 vCPUs (AMD EPYC).", "Our DFT code, r²SCAN single point with band energies (8 atoms, 120 k-points, bands at 5 k-points): 25 s on 4 vCPUs (AMD EPYC).", "Our DFT code, HSE06 single point with band energies (8 atoms, 75 k-points, bands at 2 k-points): 96 s on 16 vCPUs (AMD EPYC).", "Our DFT code, r²SCAN single point with band energies (8 atoms, 5×5×5 k-mesh, bands at 4 k-points): 16 s on 4 vCPUs (AMD EPYC).", "Our DFT code, r²SCAN DFPT Γ-point phonons, permittivity and Born charges with their ground state (8 atoms, 200 k-points, further k-points of its own for the field's response): 2.3 min on 16 vCPUs (AMD EPYC).", "pydefect, finite-size charge corrections, 20 runs: 2 to 4 s each on 4 vCPUs (AMD EPYC), summing to 57 s.", "Its runs, timed or not, include those on the perfect crystal, and the semilocal search for the defect's structures."]}}